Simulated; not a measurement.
{"formula": "CaIn3", "space_group": "P6_3/mmc", "property": "electric field gradients and quadrupole couplings", "method": {"name": "r²SCAN", "program": "dft", "known_error": "In our tests on 74 crystals, 83 quadrupole couplings of various elements lay typically 10% from the measured ones, and within 25% four times in five, though small ones can be far off."}, "notes": ["The gradients are for atoms at rest. Vzz is the tensor's principal value of largest size. A coupling is the size of eQVzz/h, for the isotope's tabulated quadrupole moment Q (Stone, IAEA, INDC(NDS)-0833, 2021).", "Spin–orbit coupling is left out, which can move the gradients at and beside In. In our tests it moved some heavy elements' by next to nothing, and Bi's in Bi₂Se₃ by over half."], "caution": "Some of these results are doubtful; see the notes after them.", "structure": {"cell": {"a": 6.756, "c": 5.244}, "sites": [["Ca", "2c", "1/3", "2/3", 0.25], ["In", "6h", 0.8408, 0.6816, 0.25]], "relaxed_in": "r²SCAN", "starting_structure": "a guess, made by putting other elements into another crystal's structure, and relaxing or resizing it with learned potentials"}, "values": {"sites": {"Ca": {"Vzz_1e21_V_per_m2": 0.45, "asymmetry": 0.0, "isotope": "43Ca", "quadrupole_coupling_size_MHz": 0.448, "highest_NQR_line_MHz": 0.096}, "In": {"Vzz_1e21_V_per_m2": 4.03, "asymmetry": 0.25, "Vzz_axis": "at right angles to c", "isotope": "115In", "quadrupole_coupling_size_MHz": 75.2, "highest_NQR_line_MHz": 12.5}}}, "ground_state": {"method": "r²SCAN", "program": "dft", "energy_above_hull_meV_per_atom": 46, "magnetic_order": "none"}, "notes_on_the_results": {"notes": ["By Löwdin's projections, In's p orbital along the axis of Vzz holds 0.63 electrons, and the two across it 0.69 each on average. These counts move charge from anions to cations, so they compare only between sites with like neighbours, and to about 0.03 electron. In our tests an imbalance of under 0.2 electron followed the gradient poorly.", "At Ca, a coarser mesh of k-points may change the gradient by up to a quarter, or by 0.04 × 10²¹ V/m² where it is small.", "The remaining notes are on the crystal's structure and ground state.", "Another structure of this formula, one built by analogy with a form of EuIn₃, in space group Pm-3m, lies 17 meV per atom below the crystal."]}, "run_times": {"this_property": ["r²SCAN single point with electric field gradients (8 atoms, 2,304 k-points): 8 s on 16 vCPUs (AMD EPYC).", "r²SCAN single point with electric field gradients (8 atoms, 1,200 k-points): 19 s on 4 vCPUs (AMD EPYC).", "r²SCAN single point (8 atoms, 640 k-points): 21 s on 4 vCPUs (AMD EPYC).", "Together these used 4.8 vCPU-minutes."]}}